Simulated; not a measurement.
{"formula": "Ba3Cu4Al2", "space_group": "C2/m", "property": "electric field gradients and quadrupole couplings", "method": {"name": "r²SCAN", "program": "dft", "known_error": "In our tests on 74 crystals, 83 quadrupole couplings of various elements lay typically 10% from the measured ones, and within 25% four times in five, though small ones can be far off."}, "notes": ["The gradients are for atoms at rest. Vzz is the tensor's principal value of largest size. A coupling is the size of eQVzz/h, for the isotope's tabulated quadrupole moment Q (Stone, IAEA, INDC(NDS)-0833, 2021). A site's number counts its element's sites in the structure's order."], "caution": "Some of these results are doubtful; see the notes after them.", "values": {"sites": {"Ba1": {"Vzz_1e21_V_per_m2": -17.6, "asymmetry": 0.08, "isotope": "137Ba", "quadrupole_coupling_size_MHz": 100, "highest_NQR_line_MHz": 50.2}, "Ba2": {"Vzz_1e21_V_per_m2": -2.15, "asymmetry": 0.91, "isotope": "137Ba", "quadrupole_coupling_size_MHz": 12.3, "highest_NQR_line_MHz": 6.95}, "Cu1": {"Vzz_1e21_V_per_m2": 4.44, "asymmetry": 0.05, "Vzz_axis": "at 88° to its shortest bond (to Al)", "isotope": "63Cu", "quadrupole_coupling_size_MHz": 23.6, "highest_NQR_line_MHz": 11.8}, "Cu2": {"Vzz_1e21_V_per_m2": 5.67, "asymmetry": 0.21, "Vzz_axis": "at 71° to its shortest bond (to Cu)", "isotope": "63Cu", "quadrupole_coupling_size_MHz": 30.2, "highest_NQR_line_MHz": 15.2}, "Al": {"Vzz_1e21_V_per_m2": 2.2, "asymmetry": 0.49, "isotope": "27Al", "quadrupole_coupling_size_MHz": 7.79, "highest_NQR_line_MHz": 2.24}}}, "structure": {"cell": {"a": 11.759, "b": 4.341, "c": 9.346, "beta": 99.85}, "sites": [["Ba", "2a", 0, 0, 0], ["Ba", "4i", 0.3875, 0, 0.6104], ["Cu", "4i", 0.1241, 0, 0.6933], ["Cu", "4i", 0.2576, 0, 0.931], ["Al", "4i", 0.3094, 0, 0.2028]], "relaxed_in": "r²SCAN", "starting_structure": "a calculated one from the Alexandria database"}, "ground_state": {"method": "r²SCAN", "program": "dft", "energy_above_hull_meV_per_atom": 44, "magnetic_order": "none"}, "notes_on_the_results": {"notes": ["By Löwdin's projections, Cu1's d orbitals hold 9.76 electrons, and dxy + dx²−y² − (dxz + dyz)/2 − dz² is −0.02, with z along the axis of Vzz; Cu2's d orbitals hold 9.75 electrons, and dxy + dx²−y² − (dxz + dyz)/2 − dz² is −0.04, with z along the axis of Vzz. These counts move charge from anions to cations, so they compare only between sites with like neighbours, and to about 0.03 electron. A positive imbalance makes Vzz more positive, but uneven p orbitals, which aren't counted, often outweigh it.", "At Ba1, Ba2 and Al, a coarser mesh of k-points may change the gradient by up to a quarter, or by 0.04 × 10²¹ V/m² where it is small.", "Where the asymmetry is near 1, Vzz's sign and axis say little."]}, "run_times": {"this_property": ["r²SCAN single point with electric field gradients, 2 runs (9 atoms): 21 s (810 k-points) and 46 s (1,800 k-points) on 16 vCPUs (AMD EPYC).", "r²SCAN single point (9 atoms, 432 k-points): 17 s on 16 vCPUs (AMD EPYC).", "Together these used 22 vCPU-minutes."]}}